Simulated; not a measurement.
{"formula": "V3(PO4)4", "space_group": "P2_1/c", "property": "relaxed structure and formation energy", "method": {"name": "r²SCAN+U (U = 1 eV on V)", "program": "dft", "known_error": "On oxides and halides with a U in our tests, it missed measured formation enthalpies by 0.03 eV per atom and volumes by 1% on average. Its competing phases and elements may have used any of our builds. Put on one zero, their energies agreed within 0.13 meV per atom in nine of ten, but about one magnetic run in fifty ended in another state."}, "notes": ["A learned potential took the relaxation's first steps, and DFT finished it. No distortion of lower symmetry was looked for, except any that an order of spins or orbitals brings, so the crystal may be unstable against one.", "The hull is built from a list of measured and predicted phases of these elements, in the same method. Most of those were relaxed by a learned potential and then loosely by DFT, which in a few left the potential's cell as it was.", "The energies of the metals with a U, and of O₂, F₂ and Cl₂, each have a shift that is fitted to measured formation enthalpies.", "A label such as V1 counts that element's sites, in the structure's order.", "The formation energy is relative to V's fitted energy, black P (measured enthalpies usually start from red P or else from white P, which lies higher) and O₂'s fitted energy.", "The relaxed crystal is itself among the listed phases, one from the Materials Project.", "In our tests on six oxides and oxyhalides of Ti or V with one d electron, the gap in r²SCAN with a U was 0.1 to 0.7 eV too narrow in three, but about 0.8 too wide in the three whose measured gaps are only 0.1 to 0.2 eV.", "r²SCAN+U can choose the wrong magnetic order, or give one to a crystal that really has none.", "A U can give moments to a compound with one d electron that really has none, as it does the metal SrVO₃, and VO₂, whose ions really pair."], "caution": "Some of these results are doubtful; see the notes after them.", "structure": {"cell": {"a": 8.216, "b": 5.053, "c": 15.248, "beta": 114.4}, "sites": [["V", "2a", 0, 0, 0], ["V", "4e", 0.3197, 0.1026, 0.3028], ["P", "4e", 0.0312, 0.5027, 0.1461], ["P", "4e", 0.4289, 0.074, 0.1184], ["O", "4e", 0.0285, 0.7034, 0.935], ["O", "4e", 0.0633, 0.7241, 0.6146], ["O", "4e", 0.1247, 0.0157, 0.3208], ["O", "4e", 0.1987, 0.0836, 0.7318], ["O", "4e", 0.2467, 0.0999, 0.0351], ["O", "4e", 0.41, 0.0415, 0.2153], ["O", "4e", 0.4528, 0.6934, 0.8768], ["O", "4e", 0.4844, 0.1866, 0.8949]], "relaxed_in": "r²SCAN+U (U = 1 eV on V)", "before_relaxation": {"source": "a calculated one from the Materials Project", "space_group": "P2_1/c", "cell": {"a": 8.214, "b": 5.054, "c": 15.145, "beta": 114.31}, "sites": [["V", "2a", 0, 0, 0], ["V", "4e", 0.3206, 0.1059, 0.3038], ["P", "4e", 0.0323, 0.5043, 0.147], ["P", "4e", 0.4283, 0.0779, 0.1172], ["O", "4e", 0.0259, 0.7021, 0.934], ["O", "4e", 0.0645, 0.7235, 0.6152], ["O", "4e", 0.1237, 0.0157, 0.3203], ["O", "4e", 0.1994, 0.0805, 0.7333], ["O", "4e", 0.2465, 0.1003, 0.0337], ["O", "4e", 0.4104, 0.0459, 0.2148], ["O", "4e", 0.4552, 0.6881, 0.8783], ["O", "4e", 0.4838, 0.1808, 0.8962]]}}, "values": {"formation_energy_eV_per_atom": -2.448, "energy_above_hull_meV_per_atom": 23, "band_gap_eV": 0.91, "gap_is_direct": false, "least_direct_gap_eV": 1.1, "density_g_per_cm3": 3.07, "volume_Å3_per_atom": 12.53, "magnetic_order": "ferromagnetic", "kind_of_order_is_decided_in_this_method": true, "net_moment_μB_per_formula_unit": 3.0, "dimensions_of_bonding": 3, "is_polar": false, "nearest_neighbours_Å": {"P–O": 1.51, "V–O": 1.79}, "neighbours": {"V1": "6 O (2 at 1.86, 2 at 1.94 and 2 at 1.96 Å) [VO₆ octahedron]", "V2": "5 O at 1.79 to 1.95 Å [VO₅ trigonal bipyramid]", "P1 and P2": "4 O at 1.51 to 1.56 Å", "O1, O2, O3, O4, O5, O6, O7 and O8": "1 P at 1.51 to 1.56 Å and 1 V at 1.79 to 1.96 Å (P–O–V 129 to 165°)"}, "lowest_mixture_of_other_formulas": [{"formula": "VP2O7", "space_group": "P-1", "share_of_atoms": 0.435, "formation_energy_eV_per_atom": -2.462, "structure_is_from": "Alexandria"}, {"formula": "VO(PO4)", "space_group": "P4/n", "share_of_atoms": 0.304, "formation_energy_eV_per_atom": -2.397, "structure_is_from": "the Materials Project"}, {"formula": "VPO4", "space_group": "Cmcm", "share_of_atoms": 0.261, "formation_energy_eV_per_atom": -2.574, "structure_is_from": "the Materials Project"}], "energy_above_that_mixture_meV_per_atom": 23}, "notes_on_the_results": {"notes": ["Through its 6 O, V1 shares corners with 6 P. Through its 5 O, V2 shares corners with 5 P. Through its 4 O, each P shares corners with 4 V.", "Learned potentials relaxed some other structures of this formula and put them higher, and DFT didn't calculate them. The nearest is in space group P2_1, and is estimated to lie about 115 meV per atom higher.", "Occupations of the d shells' natural orbitals, out of 1 for each spin, with U = 1 eV on V: V1, majority 0.98, 0.32, 0.28, 0.23, 0.22 and minority 0.28, 0.26, 0.18, 0.17, 0.10; V2, majority 0.98, 0.31, 0.28, 0.25, 0.22 and minority 0.28, 0.25, 0.21, 0.18, 0.11.", "The electrons with a U may settle in several states, and this is the lowest that a search found in this cell.", "The band gap is indirect, from the zone-boundary point k = (0.5, 0.5, 0) to Γ. Both edges of the gap belong to the majority spin. The least direct gap within one spin lies at the zone-boundary point k = (0.5, 0.5, 0). Here k is in the reciprocal axes of the conventional cell."]}, "run_times": {"relaxation_and_ground_state": ["The learned potential PET-OMat, first guess at the structure, which DFT may not use (46 atoms): 19 s on 4 vCPUs (AMD EPYC).", "r²SCAN+U single point, 3 runs (46 atoms, spin-polarised): from 50 s (18 k-points) to 2.3 min (96 k-points) on 4 vCPUs, summing to 4.0 min.", "r²SCAN+U single point, 5 runs (46 atoms, spin-polarised): from 8 s (12 k-points, light settings) to 5.0 min (80 k-points) on 16 vCPUs, summing to 6.4 min.", "r²SCAN+U single point (46 atoms, 80 k-points, spin-polarised): 4 s on one H100 GPU.", "r²SCAN+U search for the lowest filling of the orbitals, 2 runs (46 atoms, 6 k-points, spin-polarised, light settings): 75 s to 3.3 min each on 4 vCPUs (Intel Xeon).", "r²SCAN+U relaxation (46 atoms, 36 k-points, spin-polarised, 9 steps): 7 s on one H100 GPU.", "r²SCAN+U single point, 22 runs: from 14 s (46 atoms, 36 k-points, light settings) to 92 s (92 atoms, 40 k-points, spin-polarised) on 16 vCPUs (AMD EPYC), summing to 12 min.", "r²SCAN+U single point with band energies (46 atoms, 80 k-points, bands at 101 k-points, spin-polarised): 99 s on 16 vCPUs (Intel Xeon).", "r²SCAN+U single point with band energies (46 atoms, 80 k-points, bands at 36 k-points, spin-polarised): 5 s on one H100 GPU.", "r²SCAN+U single point with band energies (46 atoms, 80 k-points, bands at 10 k-points, spin-polarised): 3.4 min on 4 vCPUs (Intel Xeon Platinum 8488C).", "Together these used 6.2 vCPU-hours and 16 s of an H100."]}}